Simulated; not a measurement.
{"formula": "SrCaAu2In4", "space_group": "Amm2", "property": "orbital make-up of the electronic states", "method": {"name": "r²SCAN, with Löwdin's projections of the states", "program": "our DFT code", "known_error": "In our tests on 61 crystals, our DFT code and VASP agreed within 0.05 eV on a centre and 1 point on a share nine times in ten, but another choice of orbitals often changes a share by 10 to 60% of itself, and typically moves a centre by 0.1 eV, or by 0.3 for an early metal's d and 0.7 for a metal's p."}, "notes": ["Our DFT code projects the states on free atoms' orbitals, made orthogonal by Löwdin's method, and our own script averages over energy, so counts and shares are approximate.", "A shell's centre is the mean energy of the middle 80% of its filled states, over all its element's atoms, and its marks are the means around their 10% and 90% points. Its count includes its share of the bonds, so a formally empty shell has one too.", "Energies are from the Fermi level, and states are counted down to −12 eV, or −17 for In 5s and In 5p. A shell may have gaps between its marks, so its centre is a mean and needn't be a level. Weight in a distant band can pull a mark far out, and the centre too.", "Densities of states are of both spins, and are converged to about 5%, except beside narrow peaks and in dips. Those at the Fermi level are averaged over about 0.1 eV, so beside a steep edge they take in its tail.", "The rest of the states lies in shells that aren't named, such as most elements' outer s, or in no orbital, as between the atoms. Most metals' empty p shells aren't projected on, so their neighbours' counts and shares take in part of that weight.", "The empty d shells of Sr and Ca are projected on for the shares, and not for the counts.", "The d shells of Sr and Ca are wide enough to take in part of the neighbours' states, so their weight at the Fermi level can be too high.", "These states are calculated without spin–orbit coupling, which would split Au 5d and In 5p."], "values": {"filled_shells": {"Au 5d": {"electrons_per_atom": 9.6, "centre_eV": -5.03, "lower_mark_eV": -5.8, "upper_mark_eV": -4.1}, "In 5s": {"electrons_per_atom": 1.3, "centre_eV": -5.65, "lower_mark_eV": -8.3, "upper_mark_eV": -1.7}, "In 5p": {"electrons_per_atom": 2.5, "centre_eV": -2.77, "lower_mark_eV": -6.6, "upper_mark_eV": -0.5}}, "states_at_the_fermi_level_per_eV_per_atom": 0.29, "mean_states_per_eV_per_atom_in_ranges_from_the_fermi_level": {"−1.5 to 0 eV": 0.45, "−0.3 to 0 eV": 0.34, "0 to 0.3 eV": 0.3, "0 to 1.5 eV": 0.33}, "shares_at_the_fermi_level_percent": {"In 5p": 49, "Sr 4d": 15, "Ca 3d": 13, "In 5s": 9, "Au 5d": 4, "the rest": 11}, "states_at_the_fermi_level_per_eV_per_atom_of_its_element": {"Sr 4d": 0.35, "Ca 3d": 0.29, "Au 5d": 0.049, "In 5s": 0.05, "In 5p": 0.29}}, "structure": {"cell": {"a": 7.638, "b": 4.653, "c": 11.053}, "sites": [["Sr", "2a", 0, 0, 0], ["Ca", "2b", 0.5, 0, 0.1494], ["Au", "2a", 0, 0, 0.2862], ["Au", "2b", 0.5, 0, 0.864], ["In", "4c", 0.2009, 0, 0.7103], ["In", "4c", 0.305, 0, 0.4362]], "relaxed_in": "r²SCAN", "starting_structure": "a calculated one from the Open Quantum Materials Database"}, "ground_state": {"method": "r²SCAN", "program": "our DFT code", "energy_above_hull_meV_per_atom": 7, "magnetic_order": "none"}, "notes_on_the_results": {"notes": ["Within 1.5 eV of the Fermi level the density of states, per eV and atom and averaged over about 0.1 eV, is highest (0.57) at −1.20 eV. It stays above half of that from −1.73 to +0.33 eV, which reaches beyond those 1.5 eV. Within 1.5 eV of the Fermi level it is lowest (0.27) at +0.40 eV."]}, "run_times": {"this_property": ["Our DFT code, r²SCAN single point with density of states, 2 runs (8 atoms, 320 k-points, 2,025-point k-mesh for the density of states): 53 to 55 s each on 16 vCPUs (AMD EPYC).", "Of these, the runs added for the analysis of the shells (methods run: r²SCAN) used 14 vCPU-minutes.", "Of these, the runs added for the analysis of the Fermi level (methods run: r²SCAN) used 15 vCPU-minutes.", "A calculation may also rest on runs that weren't added for it."]}}